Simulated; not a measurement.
{"formula": "Mg2Rh5AlB2", "space_group": "P4/mbm", "property": "Seebeck coefficient against doping and temperature", "of": {"carriers": "holes"}, "method": {"name": "Boltzmann equation at a constant relaxation time, on HSE06's bands with spin–orbit coupling, as our own script fitted them to its levels and r²SCAN's", "program": "The DFT code and BoltzTraP2 26.3.1", "known_error": "In our tests on five undoped semimetals at 300 K, it had the wrong sign in two, and missed the measured coefficients by 8 to 79 μV/K, while it gave another, Fe₂VAl, a false gap of about 1 eV. In later tests with the DFT code on ScAs and WSi₂, whose bands overlap by over 1 eV, it had the right signs, and missed their small coefficients by up to 7 μV/K. Our only test on a doped crystal whose bands overlap by over 0.1 eV in r²SCAN was Cu₃SbSe₄, which is really a semiconductor, and there it missed measured coefficients by up to 370 μV/K."}, "notes": ["Each mass is that of one parabolic band with as many holes and the same conductivity or Seebeck coefficient. Those are of the holes alone, and count the undoped crystal's own among them.", "The values without an axis are for grains of all orientations side by side.", "While one sign of carrier conducts, the coefficient depends on how the relaxation time changes with energy, and not on its length. The second set of values has scattering in proportion to the density of states, which in doped crystals missed measurements by more, nearly always falling short, and sometimes had the wrong sign. Among undoped semimetals it had the measured sign in CoSi, NbP, NbAs, TaAs and ScAs, but on r²SCAN's bands not in Fe₂VAl.", "Doping only moves the Fermi level in the static crystal's bands, which is crude at 10²¹ per cm³. Phonon drag and polarons are left out, and whether the crystal can be so doped or so heated isn't calculated."], "caution": "Some of these results are doubtful; see the notes after them.", "structure": {"cell": {"a": 9.324, "c": 2.907}, "sites": [["Mg", "4g", 0.1762, 0.6762, 0], ["Rh", "2c", 0, 0.5, 0.5], ["Rh", "8j", 0.0708, 0.2149, 0.5], ["Al", "2a", 0, 0, 0], ["B", "4g", 0.3739, 0.8739, 0]], "relaxed_in": "r²SCAN", "starting_structure": "a calculated one from the Materials Cloud three-dimensional crystals database, as copied in the data set Massive Atomic Diversity"}, "values": {"seebeck_coefficient_microvolt_per_K": null}, "ground_state": {"method": "r²SCAN", "program": "dft", "energy_above_hull_meV_per_atom": 0, "magnetic_order": "none"}, "notes_on_the_results": {"notes": ["The fit to HSE06's levels misses by more than our check allows. The interpolation misses further points by about 19 meV, which is more than our check allows. So the figures are only a guide, and aren't counted as this crystal's values.", "The bands are r²SCAN's, corrected by a fit to HSE06's own levels at 63 k-points. Near the edges the fit misses a point that is left out of it by about 52 meV, on average.", "The bands have an overlap of 2.01 eV, against an overlap of 1.40 eV in r²SCAN with spin–orbit coupling. A narrow gap or an overlap can change much with the method, and these results with it.", "Within 0.3 eV of their top, the valence bands have maxima at a point near k = (0.42, 0.42, 0.5) (4 valleys), at Z (one valley, 0.01 eV lower), at a point near k = (0.42, 0.42, 0.39) (8 valleys, 0.03 eV lower), at a point near k = (0.5, 0.02, 0.47) (4 valleys, 0.06 eV lower) and further off at other points. Here k is in the reciprocal axes of the conventional cell. Near the valence band's top the fit misses one of HSE06's own levels by 30 meV, so a valley there may be only the fit's, and the holes' masses and coefficients may be well off. Near the conduction band's bottom the fit misses one of HSE06's own levels by 120 meV. Valleys with a barrier of under 15 meV between them count as one.", "BoltzTraP2 interpolated the bands from 652 k-points that symmetry leaves distinct, and misses further points in and around the overlap by about 20 meV.", "If the real crystal has a gap, even HSE06 may leave it too narrow or closed, since the structure was relaxed without one, which can move the bonds that set it.", "The undoped crystal's own electrons and holes change the coefficient by 10 μV/K or more up to 10²¹ per cm³ at 300 K, up to 10²¹ at 600 K and up to 10²¹ at 900 K, and the second set's often at heavier doping and lower temperature too. Those values hang on the overlap, and on giving electrons and holes the same relaxation time.", "The undoped values hang on the overlap, and the coefficient above all on the assumption that electrons and holes have the same relaxation time.", "The highest power factor is sought among the dopings of 10¹⁷ to 10²¹ per cm³ that give the coefficient the carriers' own sign, and leave the Fermi level within 0.5 eV of the overlap. At 600 and 900 K it is still rising at one of those limits. At 300, 600 and 900 K its coefficient is under 100 μV/K in size, so the carriers' own conduction of heat would leave a poor thermoelectric."]}, "run_times": {"this_property": ["r²SCAN+SOC single point with band energies, 18 runs (20 atoms, 224 k-points): from 28 s (bands at 12 k-points) to 88 s (bands at 62 k-points) on 16 vCPUs (AMD EPYC), summing to 14 min.", "Gaussian-process model of a hybrid's correction to the bands, 5 runs: 1 to 2 s each on 4 vCPUs (AMD EPYC), summing to 9 s.", "HSE06+SOC single point with band energies, 9 runs (20 atoms, 20 k-points, bands at 6 k-points, light settings): 55 to 86 s each on 32 vCPUs (AMD EPYC), summing to 11 min.", "BoltzTraP2, band interpolation and Boltzmann transport (20 atoms, 34 bands, 652 irreducible k-points): 22 s on 4 vCPUs (AMD EPYC).", "BoltzTraP2, band interpolation and search for valleys (20 atoms, 34 bands, 652 irreducible k-points): 12 s on 4 vCPUs (AMD EPYC).", "Together these used 10 vCPU-hours."]}}